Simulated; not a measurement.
{"material": "amorphous SiO₂/largely crystalline HfO₂ with an oxide layer of 50% Ca and 50% Zr", "family": "dipole layers between amorphous silica and largely crystalline hafnia", "design": {"dopant": "Zr", "codopant": "Ca", "share": 50}, "added_cations_1e14_per_cm2": {"Ca": 3.63, "Zr": 3.63}, "method": "Learned potentials made this structure. NEP89 quenched the two films, and PET-MAD relaxed them, and then, with every mass set to 25 u, melted the middle of the stack at 5000 K, held it at 3200 K for 4.5 ps, cooled it to 1400 K in 9 ps and then to 100 K, and relaxed it. r²SCAN at 500 eV (PAW, Γ point, dipole correction) then relaxed it for up to 12 steps, towards 0.12 eV/Å. Atoms tagged 0 stayed where the potentials put them, and those tagged 2 moved as one body. The undoped stacks' and crystalline oxides' values were calculated beforehand in the DFT code, with the same PAW files. A threshold shift is the vacuum step of a blank, which is the same stack with a layer of HfO₂, less this stack's.", "check_against_measurements": "This method missed its check: for six elements, differences between mean shifts were 0.32 V off, where 0.25 was allowed and predicting no change gives 0.44. That supports a large change's direction, and not its size. The other quantities are unchecked. No measured shift was compared for Ca. No measured shift was compared for Zr.", "limits": "There is no silicon channel, gate metal or fixed charge, and the layer was put at the interface by hand. The potentials have no explicit long-range electrostatics. PET-MAD's energies favour large dipoles more than r²SCAN's do, so it probably exaggerates differences between layers. The slab's free faces can set its gap. The melt's height is fixed by an assumed volume for each oxide, which the added thickness mostly repeats.", "note": "This is one small glass. Its step scatters from glass to glass by 0.6 to 1.2 V, depending on the layer, so only the mean of many is a prediction. A state's shares are as the DFT code divides it among the atoms, and another division would give other shares.", "zero_of_the_shifts": "The blank only adds HfO₂ to HfO₂, which should shift nothing, yet its vacuum step lies 0.26 ± 0.05 V from that of the stack with no layer, for an unknown cause. So the zero of these shifts is unsure by about that much, and those from the blank were mostly more negative than the measured ones.", "threshold_shift_of_all_cells_V": {"mean": -0.482, "standard_error": 0.075, "cells": 127, "mean_from_the_stack_with_no_layer": -0.213}, "r2SCAN": {"vacuum_step_hafnia_less_silica_eV": -0.315, "slab_gap_eV": 4.299, "highest_filled_state_shares": {"O": 0.94, "Si": 0.0, "Hf": 0.02, "Zr": 0.02, "Ca": 0.01}, "lowest_empty_state_shares": {"O": 0.7, "Si": 0.28, "Hf": 0.01, "Zr": 0.0, "Ca": 0.02}, "threshold_shift_V": -1.546, "largest_force_left_eV_per_angstrom": 0.084, "dopants": {"Ca": {"effective_coordination_number": 5.46, "oxygen_bond_angstrom": 2.351, "share_of_its_oxygens_on_Si": 0.38, "share_of_its_oxygens_on_Hf": 0.67}, "Zr": {"effective_coordination_number": 5.42, "oxygen_bond_angstrom": 2.097, "share_of_its_oxygens_on_Si": 0.24, "share_of_its_oxygens_on_Hf": 0.71}}, "Si_O_Si_bridges": 43, "oxygens_on_one_Si": 10, "O_O_bonds": 0}, "structure_from_the_learned_potentials": {"cell_angstrom": [10.5, 10.5, 29.0], "elements": "O O O O Si O Si O O O O O Si O O Si Si Si O Si Si O O O Si O Si O O Si O O O Si O O O O O Si Si O O Si O O O O O Si Si O O O O O O Si Si O Si O O O Si Si O O Si O O Si O Hf Hf O O O O O O O O O O O O Hf O O Hf Hf O O O Hf Hf O O Hf O Hf Hf O Hf Hf Hf Hf O O Hf O Hf O O O O O O O O O O Hf O O O O Hf Hf Hf Hf O O O O Hf O Hf O O Hf O O O O O O O O O O Zr O Zr O O O Ca Ca Ca Zr Zr Ca", "tags": "01001111001000010100011011110001001000001110110010001011111100011010110121211222221112211222122211121112112111222212111121112122211212222221211111111111111111111111", "positions_angstrom": [[7.958, 3.794, 7.69], [6.37, 8.896, 10.077], [5.118, 6.359, 5.39], [9.864, 5.05, 6.139], [2.918, 9.597, 9.674], [0.899, 2.781, 9.836], [3.089, 4.186, 10.992], [4.46, 6.03, 15.397], [9.252, 0.925, 7.841], [0.346, 1.408, 5.708], [4.591, 4.46, 11.528], [6.62, 9.999, 7.704], [1.799, 3.466, 8.652], [5.679, 4.941, 7.479], [5.818, 0.955, 5.531], [8.257, 9.308, 13.353], [1.825, 1.175, 6.386], [4.141, 7.806, 11.962], [1.164, 7.209, 6.597], [4.845, 2.131, 6.082], [5.746, 4.946, 5.846], [6.351, 3.5, 9.768], [4.686, 0.587, 14.34], [1.703, 10.051, 6.391], [4.634, 9.506, 14.365], [3.574, 6.774, 12.999], [6.9, 7.622, 11.002], [5.927, 2.288, 12.187], [5.318, 7.782, 7.719], [0.31, 5.913, 7.171], [3.46, 8.271, 6.045], [4.762, 9.126, 12.72], [8.858, 8.914, 8.87], [5.643, 9.071, 8.653], [3.226, 8.433, 10.774], [2.117, 8.838, 8.47], [7.311, 4.863, 5.381], [4.976, 3.59, 5.33], [1.847, 2.175, 7.674], [2.095, 8.552, 6.872], [9.336, 7.401, 9.48], [0.443, 7.473, 15.584], [8.469, 0.576, 10.512], [9.296, 1.217, 6.212], [7.585, 8.228, 12.31], [3.202, 3.852, 9.373], [4.357, 10.012, 8.971], [9.771, 6.56, 8.196], [7.919, 6.812, 10.072], [6.4, 3.652, 8.163], [5.002, 7.804, 6.119], [8.697, 2.614, 5.636], [0.116, 10.297, 10.002], [8.28, 0.032, 5.662], [0.399, 1.401, 11.956], [7.279, 0.082, 13.371], [10.477, 7.169, 10.609], [9.233, 10.455, 9.124], [9.888, 0.272, 11.416], [8.611, 8.728, 14.819], [6.719, 10.214, 6.066], [3.318, 1.574, 5.808], [5.481, 2.404, 7.592], [2.64, 2.789, 11.725], [1.614, 1.813, 10.951], [8.514, 4.124, 6.193], [2.485, 0.508, 10.387], [6.064, 8.851, 5.442], [6.054, 3.672, 11.365], [7.104, 4.618, 12.109], [1.253, 4.799, 7.903], [0.616, 6.074, 11.732], [6.302, 2.48, 21.847], [3.834, 9.521, 19.483], [7.767, 2.478, 23.239], [4.854, 2.649, 17.765], [5.069, 4.341, 20.082], [1.049, 5.981, 21.85], [1.049, 9.485, 21.846], [1.052, 2.484, 21.856], [9.025, 9.494, 21.649], [3.813, 7.734, 23.606], [5.077, 0.81, 19.952], [7.564, 2.139, 18.864], [4.896, 5.977, 17.941], [6.619, 4.226, 23.669], [3.776, 9.495, 21.65], [8.736, 4.504, 13.495], [2.5, 2.508, 16.279], [3.811, 4.232, 23.616], [5.189, 7.729, 22.14], [7.772, 5.977, 23.238], [2.258, 4.879, 15.302], [1.374, 7.733, 23.659], [9.027, 2.481, 21.657], [5.183, 0.731, 22.139], [0.933, 8.194, 17.474], [2.262, 8.432, 19.104], [9.416, 8.925, 17.564], [10.433, 0.734, 22.141], [2.698, 0.99, 19.075], [3.798, 2.784, 19.463], [8.85, 9.204, 19.54], [6.624, 7.728, 23.665], [9.29, 5.989, 19.474], [6.37, 1.812, 14.395], [7.772, 9.482, 23.236], [1.61, 1.244, 17.435], [7.732, 4.895, 18.977], [10.465, 2.319, 17.792], [2.521, 5.981, 23.236], [6.299, 9.48, 21.85], [2.52, 2.482, 23.244], [9.059, 4.232, 23.613], [10.245, 4.231, 20.018], [1.368, 0.731, 23.668], [7.772, 6.08, 14.259], [2.005, 5.378, 11.113], [10.31, 7.779, 19.971], [2.629, 4.072, 18.55], [9.058, 0.73, 23.614], [7.747, 7.431, 19.707], [4.785, 9.488, 17.735], [6.195, 6.027, 19.421], [6.616, 0.731, 23.665], [9.941, 0.578, 19.958], [3.81, 0.734, 23.612], [1.371, 4.235, 23.67], [10.436, 7.734, 22.137], [9.352, 2.43, 19.456], [7.53, 9.26, 16.529], [10.435, 4.23, 22.145], [9.742, 4.882, 15.238], [9.026, 5.983, 21.653], [9.064, 7.735, 23.606], [3.779, 5.978, 21.653], [2.52, 9.485, 23.234], [3.776, 2.486, 21.658], [5.184, 4.227, 22.144], [7.266, 7.317, 16.823], [6.3, 5.976, 21.854], [9.04, 6.68, 15.76], [4.919, 7.736, 20.031], [7.292, 9.902, 18.498], [5.851, 8.806, 15.234], [5.258, 3.424, 14.966], [10.05, 4.903, 12.032], [0.968, 6.852, 13.074], [6.858, 0.778, 16.185], [2.625, 7.114, 16.957], [5.476, 6.976, 11.388], [1.361, 9.96, 16.774], [4.647, 7.578, 16.622], [3.415, 8.632, 14.992], [3.899, 4.062, 16.27], [8.07, 2.759, 14.075], [9.639, 9.737, 12.591], [10.122, 6.212, 17.666], [0.702, 4.279, 16.805], [5.598, 5.6, 13.597], [3.003, 6.202, 19.404], [6.14, 1.078, 18.121], [2.235, 6.784, 14.692], [6.058, 0.27, 11.492]]}, "structure_after_r2SCAN": {"cell_angstrom": [10.5, 10.5, 29.0], "elements": "O O O O Si O Si O O O O O Si O O Si Si Si O Si Si O O O Si O Si O O Si O O O Si O O O O O Si Si O O Si O O O O O Si Si O O O O O O Si Si O Si O O O Si Si O O Si O O Si O Hf Hf O O O O O O O O O O O O Hf O O Hf Hf O O O Hf Hf O O Hf O Hf Hf O Hf Hf Hf Hf O O Hf O Hf O O O O O O O O O O Hf O O O O Hf Hf Hf Hf O O O O Hf O Hf O O Hf O O O O O O O O O O Zr O Zr O O O Ca Ca Ca Zr Zr Ca", "tags": "01001111001000010100011011110001001000001110110010001011111100011010110121211222221112211222122211121112112111222212111121112122211212222221211111111111111111111111", "positions_angstrom": [[7.958, 3.794, 7.69], [6.389, 8.968, 10.065], [5.118, 6.359, 5.39], [9.864, 5.05, 6.139], [2.906, 9.637, 9.661], [0.898, 2.806, 9.835], [3.071, 4.273, 10.977], [4.361, 6.371, 15.41], [9.252, 0.925, 7.841], [0.346, 1.408, 5.708], [4.566, 4.614, 11.474], [6.62, 9.999, 7.704], [1.799, 3.466, 8.652], [5.679, 4.941, 7.479], [5.818, 0.955, 5.531], [8.187, 9.545, 13.337], [1.825, 1.175, 6.386], [4.123, 7.945, 11.959], [1.164, 7.209, 6.597], [4.845, 2.131, 6.082], [5.746, 4.946, 5.846], [6.354, 3.574, 9.765], [4.575, 0.882, 14.107], [1.703, 10.051, 6.391], [4.527, 9.806, 14.24], [3.521, 6.954, 13.008], [6.9, 7.726, 11.038], [5.916, 2.47, 12.152], [5.318, 7.782, 7.719], [0.31, 5.913, 7.171], [3.46, 8.271, 6.045], [4.736, 9.31, 12.638], [8.858, 8.914, 8.87], [5.643, 9.071, 8.653], [3.176, 8.485, 10.762], [2.117, 8.838, 8.47], [7.311, 4.863, 5.381], [4.976, 3.59, 5.33], [1.847, 2.175, 7.674], [2.095, 8.552, 6.872], [9.325, 7.412, 9.48], [0.288, 7.834, 15.514], [8.493, 0.634, 10.485], [9.296, 1.217, 6.212], [7.552, 8.432, 12.306], [3.188, 3.896, 9.365], [4.357, 10.012, 8.971], [9.771, 6.56, 8.196], [7.914, 6.875, 10.128], [6.4, 3.652, 8.163], [5.002, 7.804, 6.119], [8.697, 2.614, 5.636], [0.124, 10.292, 10.003], [8.28, 0.032, 5.662], [0.438, 1.439, 11.944], [7.244, 0.337, 13.314], [10.49, 7.224, 10.575], [9.241, 10.454, 9.127], [9.911, 0.332, 11.402], [8.471, 9.016, 14.826], [6.719, 10.214, 6.066], [3.318, 1.574, 5.808], [5.481, 2.404, 7.592], [2.666, 2.861, 11.709], [1.647, 1.865, 10.952], [8.514, 4.124, 6.193], [2.495, 0.572, 10.339], [6.064, 8.851, 5.442], [6.042, 3.857, 11.348], [7.056, 4.837, 12.091], [1.253, 4.799, 7.903], [0.593, 6.169, 11.736], [6.076, 3.0, 21.798], [3.617, 10.004, 19.424], [7.541, 2.998, 23.191], [4.692, 3.118, 17.729], [4.859, 4.84, 20.037], [0.823, 6.5, 21.802], [0.824, 10.005, 21.798], [0.826, 3.004, 21.808], [8.799, 10.014, 21.6], [3.588, 8.254, 23.557], [4.879, 1.303, 19.888], [7.375, 2.607, 18.755], [4.713, 6.492, 17.95], [6.394, 4.746, 23.62], [3.551, 10.015, 21.602], [8.662, 4.765, 13.542], [2.368, 2.887, 16.252], [3.586, 4.752, 23.568], [4.964, 8.249, 22.092], [7.546, 6.497, 23.19], [2.119, 5.264, 15.332], [1.149, 8.253, 23.61], [8.802, 3.001, 21.609], [4.958, 1.251, 22.09], [0.759, 8.641, 17.381], [2.057, 8.906, 19.028], [9.251, 9.416, 17.518], [10.208, 1.253, 22.093], [2.498, 1.467, 19.019], [3.621, 3.261, 19.422], [8.673, 9.718, 19.502], [6.399, 8.248, 23.616], [9.081, 6.502, 19.446], [6.228, 2.121, 14.331], [7.546, 10.002, 23.187], [1.398, 1.689, 17.388], [7.533, 5.388, 18.959], [10.292, 2.813, 17.777], [2.296, 6.5, 23.187], [6.073, 10.0, 21.802], [2.294, 3.002, 23.196], [8.833, 4.752, 23.564], [10.047, 4.748, 19.964], [1.142, 1.25, 23.619], [7.646, 6.355, 14.239], [1.966, 5.436, 11.128], [10.103, 8.287, 19.93], [2.473, 4.544, 18.491], [8.833, 1.25, 23.565], [7.548, 7.947, 19.679], [4.572, 9.914, 17.681], [6.009, 6.538, 19.413], [6.39, 1.251, 23.616], [9.724, 1.098, 19.91], [3.584, 1.253, 23.564], [1.145, 4.754, 23.622], [10.211, 8.253, 22.088], [9.136, 2.948, 19.409], [7.383, 9.662, 16.512], [10.21, 4.75, 22.096], [9.624, 5.226, 15.267], [8.8, 6.503, 21.604], [8.838, 8.254, 23.558], [3.553, 6.498, 21.604], [2.295, 10.005, 23.186], [3.551, 3.005, 21.61], [4.958, 4.747, 22.095], [7.099, 7.724, 16.814], [6.075, 6.496, 21.805], [8.883, 7.031, 15.735], [4.706, 8.25, 19.994], [7.099, 10.349, 18.444], [5.708, 9.175, 15.191], [5.112, 3.734, 14.888], [10.016, 5.023, 12.076], [0.909, 7.039, 13.026], [6.637, 1.135, 16.126], [2.467, 7.57, 16.878], [5.46, 7.11, 11.414], [1.16, 10.415, 16.699], [4.5, 7.997, 16.572], [3.276, 8.982, 14.858], [3.772, 4.424, 16.233], [7.954, 3.051, 14.118], [9.616, 9.859, 12.613], [9.944, 6.698, 17.644], [0.59, 4.766, 16.879], [5.499, 5.782, 13.631], [2.817, 6.688, 19.369], [5.951, 1.517, 18.065], [2.12, 7.13, 14.664], [6.052, 0.442, 11.436]]}, "run_times": ["melt and quench of 2 cells with the learned potential PET-MAD, 64 runs (164 atoms): 1,963 to 5,732 s each on 4 vCPUs (AMD EPYC, Intel Xeon).", "r²SCAN relaxation, 127 runs (164 atoms): 104 to 916 s each on 16 vCPUs (AMD EPYC, Intel Xeon).", "HSE06 single point, 4 runs (164 atoms): 477 to 692 s each on 16 vCPUs (AMD EPYC, Intel Xeon)."]}